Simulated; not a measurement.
{"formula": "GaCl3", "space_group": "C2/m", "property": "relaxed structure and ground state", "method": {"name": "vdW-DF3-opt2", "program": "VASP 6.6.1", "in_general": "The crystal is relaxed with density functional theory in VASP, a plane-wave PAW code, using vdW-DF3-opt2, a nonlocal van der Waals functional, with spin. DFT starts from a learned potential's guess (PET-MAD or PET-OMat) where that lies near the starting structure, and from the starting structure too where the guess goes far. A few collinear magnetic orders are tried wherever a moment survives, and the relaxation keeps the starting symmetry unless such an order lowers it. All this is at 0 K, for perfectly ordered crystals, without zero-point energy, spin–orbit coupling or a Hubbard U. VASP gives the energies, forces and stresses, and our own optimiser moves the atoms and the cell, with the stress corrected for the finite cutoff."}, "values": {"volume_Å3_per_atom": 28.31, "density_g_per_cm3": 2.58, "formation_energy_eV_per_atom": -1.238, "band_gap_eV": 3.79, "least_direct_gap_eV": 3.81, "magnetic_order": "none"}, "structure": {"cell": {"a": 11.86, "b": 6.781, "c": 6.908, "beta": 125.39}, "sites": [["Ga", "4i", 0.1611, 0, 0.2361], ["Cl", "4g", 0, 0.2422, 0], ["Cl", "4i", 0.1915, 0, 0.5738], ["Cl", "4i", 0.3278, 0, 0.2021]], "relaxed_in": "vdW-DF3-opt2", "starting_structure": "a measured one from the Crystallography Open Database", "before_relaxation": {"space_group": "C2/m", "cell": {"a": 11.948, "b": 6.855, "c": 7.05, "beta": 125.69}, "sites": [["Ga", "4i", 0.1587, 0, 0.23], ["Cl", "4g", 0, 0.2369, 0], ["Cl", "4i", 0.1924, 0, 0.5591], ["Cl", "4i", 0.3213, 0, 0.1953]]}}, "measured": ["Measured at an unlisted temperature: a = 11.948 Å, b = 6.855 Å, c = 7.050 Å and β = 125.69° (Zeitschrift für Kristallographie 219, 88, 2004; COD 8103997). The relaxed volume is 3.4% smaller. In the measured cell, the relaxed fractional coordinates put every atom within 0.11 Å of its measured place."], "notes_on_the_results": {"notes": ["Relaxed GaCl₃: space group C2/m, 8 atoms in the primitive cell, 28.31 Å³ per atom, 2.58 g/cm³", "Neighbours: Ga has 4 Cl (1 at 2.12, 1 at 2.14 and 2 at 2.32 Å) [GaCl₄ tetrahedron, angles 90 to 123°]. Cl1 has 2 Ga at 2.32 Å (90° apart). Cl2 has 1 Ga at 2.14 Å. Cl3 has 1 Ga at 2.12 Å. The shortest Ga–Ga distance is 3.29 Å.", "The strongest bonds, judged by their lengths, form separate Ga₂Cl₆ groups, and the shortest contact between those is Cl–Cl at 3.50 Å.", "Formation energy: −1.238 eV per atom, from α-Ga (space group Cmce) and Cl₂ molecules.", "Magnetism: no moments survive from a start with parallel spins.", "Band gap (vdW-DF3-opt2): 3.79 eV, indirect, from a point near k = (0.18, 0, 0.09) to Γ. At their nearest, the two edges' k-points lie 0.19 Å⁻¹ apart. The least direct gap is 3.81 eV, at Γ. Here k is in the reciprocal axes of the conventional cell."]}, "run_times": {"this_calculation": ["VASP, vdW-DF3-opt2 single point (8 atoms, 3×3×3 k-mesh, spin-polarised, light settings): 31 s on 16 vCPUs (AMD EPYC).", "The learned potential PET-OMat, finite-difference Hessian to precondition DFT's relaxation, 2 runs (8 atoms): 11 s each on 4 vCPUs (AMD EPYC).", "VASP, vdW-DF3-opt2 relaxation, 2 runs (8 atoms): 2.7 min (108 k-points, 3 steps) and 3.4 min (3×3×3 k-mesh, 6 steps) on 16 vCPUs (AMD EPYC).", "VASP, vdW-DF3-opt2 single point with band energies (8 atoms, 48 k-points, bands at 96 k-points): 1.9 min on 16 vCPUs (AMD EPYC).", "Together these used 2.3 vCPU-hours."]}}